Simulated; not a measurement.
{"formula": "RbGaCl3", "space_group": "P2_1/c", "property": "effective masses", "method": {"name": "r²SCAN+rVV10 without spin–orbit coupling or phonons, as the bare bands' conductivity masses, averaged over each edge's carriers at 300 K", "program": "The DFT code and BoltzTraP2 26.3.1"}, "notes": ["A carrier's mass is the harmonic mean over directions.", "The distance to the next band is the least at one k-point, among the states within 0.1 eV of the edge.", "A density-of-states mass gives the effective density of states at 300 K, and can lie under the conductivity mass where a band isn't parabolic.", "Coordinates of k are in the reciprocal axes of the conventional cell.", "The remaining notes are on the crystal's structure and ground state.", "The gap of a halide in r²SCAN+rVV10 is typically 25 to 35% too narrow, by our tests."], "caution": "Some of these results are doubtful; see the notes after them.", "values": {"electron_mass_mₑ": 4.4, "electron_masses_by_direction_mₑ": {"at 11° from the normal to the ab plane": 2.2, "along b": 7.5, "at 11° from a": 11}, "electron_density_of_states_mass_mₑ": 6.2, "effective_density_of_conduction_states_at_300_K_per_cm3": 3.9e+20, "conduction_bottom_at": "zone-boundary point k = (0.5, 0, 0)", "distance_to_the_next_conduction_band_eV": 0.0, "hole_mass_mₑ": 10, "hole_masses_by_direction_mₑ": {"at 5° from [10−1]": 8.1, "at 26° from the normal to the bc plane": 10, "along b": 14}, "hole_density_of_states_mass_mₑ": 8.3, "effective_density_of_valence_states_at_300_K_per_cm3": 6e+20, "valence_top_at": "Γ", "distance_to_the_next_valence_band_eV": 0.0}, "structure": {"cell": {"a": 7.102, "b": 8.535, "c": 12.013, "beta": 122.09}, "sites": [["Rb", "4e", 0.1917, 0.1328, 0.2458], ["Ga", "4e", 0.1344, 0.5976, 0.0633], ["Cl", "4e", 0.0361, 0.185, 0.9256], ["Cl", "4e", 0.319, 0.6831, 0.9719], ["Cl", "4e", 0.3763, 0.5226, 0.2689]], "relaxed_in": "r²SCAN+rVV10", "starting_structure": "a calculated one from the Open Quantum Materials Database"}, "ground_state": {"method": "r²SCAN+rVV10", "program": "dft", "energy_above_hull_meV_per_atom": 12, "magnetic_order": "none"}, "notes_on_the_results": {"notes": ["HSE06 puts the conduction bottom at zone-boundary point k = (0, 0.5, 0.5), so the electrons' masses may differ from these.", "The remaining notes are on the crystal's structure and ground state.", "The crystal lies 12 meV per atom above another structure of this formula, one built by analogy with a form of RbBeCl₃, in space group P-1."], "on_the_method": {"known_error": "We have no test on bands as narrow as its electrons' and holes', whose masses depend strongly on the functional, and whose real carriers often hop as small polarons."}}, "run_times": {"this_property": ["r²SCAN+rVV10 single point with band energies, 5 runs (20 atoms, 16 k-points): from 23 s (bands at 155 k-points) to 43 s (bands at 320 k-points) on 16 vCPUs, summing to 2.6 min.", "BoltzTraP2, band interpolation and Boltzmann transport (20 atoms, 4 bands, 381 irreducible k-points): 3 s on 4 vCPUs (AMD EPYC).", "Together these used 43 vCPU-minutes."]}}